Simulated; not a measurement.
{"formula": "Tl2Ta2O7", "space_group": "Fd-3m", "property": "plasma frequency and Fermi velocity", "method": {"name": "r²SCAN", "program": "The DFT code and BoltzTraP2 26.3.1", "known_error": "In our tests on 28 metals, its plasma frequencies missed the measured ones by 13% in the median and were mostly too high, most of all in the magnets Fe and FeSn, at 1.7 and 2.6 times the measured."}, "notes": ["BoltzTraP2 interpolated the bands from 72 irreducible k-points. The sums over the Fermi surface are at 300 K, without spin–orbit coupling. The plasma frequency is Drude's, unscreened. All electrons are taken to have one mean free path λ, which isn't calculated. Correlations that make electrons heavier are left out."], "caution": "Some of these results are doubtful; see the notes after them.", "values": {"plasma_frequency_eV": 0.28, "rms_fermi_velocity_1e5_m_per_s": 1.26, "resistivity_times_mean_free_path_1e-16_ohm_m2": 888}, "structure": {"origin_choice": 2, "cell": {"a": 10.624}, "sites": [["Tl", "16c", 0, 0, 0], ["Ta", "16d", 0.5, 0.5, 0.5], ["O", "8a", 0.125, 0.125, 0.125], ["O", "48f", 0.4384, 0.125, 0.125]], "relaxed_in": "r²SCAN", "starting_structure": "a calculated one from the Alexandria database"}, "ground_state": {"method": "r²SCAN", "program": "dft", "energy_above_hull_meV_per_atom": 48, "magnetic_order": "none"}, "notes_on_the_results": {"notes": ["On their own k-mesh, these sums have 0.026 states per eV and atom at the Fermi level.", "In this method it has few carriers, whose number rests on a slight overlap of the bands, so these figures are only rough.", "The remaining notes are on the crystal's structure and ground state.", "The ground state's bands, in r²SCAN, touch or overlap only slightly, and that functional can close a real gap.", "Spin–orbit coupling takes the ground state's density of states at the Fermi level from 0.04 to 0.01 per eV per atom."]}, "run_times": {"this_property": ["r²SCAN single point with band energies (22 atoms, 6×6×6 k-mesh, bands at 16 k-points): 17 s on 4 vCPUs (Intel Xeon).", "r²SCAN single point with band energies, 4 runs (22 atoms, 6×6×6 k-mesh): from 12 s (bands at 35 k-points) to 32 s (bands at 320 k-points) on 16 vCPUs (Intel Xeon), summing to 84 s.", "BoltzTraP2, band interpolation and Boltzmann transport, 3 runs (22 atoms, 3 bands): from 3 s (16 irreducible k-points) to 3 s (72 irreducible k-points) on 4 vCPUs (AMD EPYC), summing to 9 s.", "Together these used 24 vCPU-minutes."]}}